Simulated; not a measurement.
{"formula": "LaPt2Al3", "space_group": "C2/m", "property": "electric field gradients and quadrupole couplings", "method": {"name": "r²SCAN", "program": "dft", "known_error": "These runs use's own PAW data, which differ from the ground state's."}, "notes": ["The gradients are for atoms at rest. Vzz is the tensor's principal value of largest size. A coupling is the size of eQVzz/h, for the isotope's tabulated quadrupole moment Q (Stone, IAEA, INDC(NDS)-0833, 2021). A site's number counts its element's sites in the structure's order.", "Spin–orbit coupling is left out, which can move the gradients at and beside Pt. In our tests it moved some heavy elements' by next to nothing, and Bi's in Bi₂Se₃ by over half."], "caution": "The crystal's structure or ground state is in some doubt; see the notes after the results.", "values": {"sites": {"La1": {"Vzz_1e21_V_per_m2": -4.39, "asymmetry": 0.34, "isotope": "139La", "quadrupole_coupling_size_MHz": 21.9, "highest_NQR_line_MHz": 4.63}, "La2": {"Vzz_1e21_V_per_m2": -7.91, "asymmetry": 0.58, "isotope": "139La", "quadrupole_coupling_size_MHz": 39.4, "highest_NQR_line_MHz": 8.14}, "Pt1": {"Vzz_1e21_V_per_m2": 19.4, "asymmetry": 0.45, "Vzz_axis": "at 77° to its shortest bond (to Al)"}, "Pt2": {"Vzz_1e21_V_per_m2": -7.27, "asymmetry": 0.19, "Vzz_axis": "along b"}, "Pt3": {"Vzz_1e21_V_per_m2": -13.6, "asymmetry": 0.13, "Vzz_axis": "at 64° to its shortest bond (to Al)"}, "Al1": {"Vzz_1e21_V_per_m2": -2.4, "asymmetry": 0.61, "isotope": "27Al", "quadrupole_coupling_size_MHz": 8.5, "highest_NQR_line_MHz": 2.4}, "Al2": {"Vzz_1e21_V_per_m2": 3.32, "asymmetry": 0.25, "isotope": "27Al", "quadrupole_coupling_size_MHz": 11.8, "highest_NQR_line_MHz": 3.49}, "Al3": {"Vzz_1e21_V_per_m2": -1.24, "asymmetry": 0.1, "isotope": "27Al", "quadrupole_coupling_size_MHz": 4.41, "highest_NQR_line_MHz": 1.32}, "Al4": {"Vzz_1e21_V_per_m2": -0.6, "asymmetry": 0.76, "isotope": "27Al", "quadrupole_coupling_size_MHz": 2.14, "highest_NQR_line_MHz": 0.588}, "Al5": {"Vzz_1e21_V_per_m2": -1.83, "asymmetry": 0.42, "isotope": "27Al", "quadrupole_coupling_size_MHz": 6.48, "highest_NQR_line_MHz": 1.88}}}, "structure": {"cell": {"a": 16.635, "b": 4.224, "c": 10.184, "beta": 107.74}, "sites": [["La", "2a", 0, 0, 0], ["La", "4i", 0.1568, 0, 0.7073], ["Pt", "4i", 0.1969, 0, 0.1278], ["Pt", "4i", 0.3605, 0, 0.5512], ["Pt", "4i", 0.4776, 0, 0.2238], ["Al", "2d", 0, 0.5, 0.5], ["Al", "4i", 0.0449, 0, 0.3602], ["Al", "4i", 0.2152, 0, 0.3934], ["Al", "4i", 0.326, 0, 0.033], ["Al", "4i", 0.3671, 0, 0.7949]], "relaxed_in": "r²SCAN", "starting_structure": "a calculated one from the Alexandria database"}, "ground_state": {"method": "r²SCAN", "program": "dft", "energy_above_hull_meV_per_atom": 20, "magnetic_order": "none"}, "notes_on_the_results": {"notes": ["By Löwdin's projections in the DFT code, Pt1's d orbitals hold 9.03 electrons, and dxy + dx²−y² − (dxz + dyz)/2 − dz² is −0.04, with z along the axis of Vzz; Pt2's d orbitals hold 9.02 electrons, and dxy + dx²−y² − (dxz + dyz)/2 − dz² is 0.00, with z along the axis of Vzz; Pt3's d orbitals hold 9.00 electrons, and dxy + dx²−y² − (dxz + dyz)/2 − dz² is +0.02, with z along the axis of Vzz. These counts move charge from anions to cations, so they compare only between sites with like neighbours, and to about 0.03 electron. A positive imbalance makes Vzz more positive, but uneven p orbitals, which aren't counted, often outweigh it.", "The gradient at Pt1, Pt2 and Pt3 is what is left of large parts that cancel.", "At La1, La2, Al1, Al2, Al3, Al4 and Al5, a coarser mesh of k-points may change the gradient by up to a quarter, or by 0.04 × 10²¹ V/m² where it is small.", "We haven't compared a gradient at Pt1, Pt2 and Pt3 with measurement, so the known error doesn't cover it.", "The remaining notes are on the crystal's structure and ground state.", "Only estimates put some other structures of this formula higher, so one may still be lower. They rest partly on a stored DFT result in the DFT code's r²SCAN+rVV10, shifted by a fit to the scale of the DFT code's r²SCAN, and partly on a structure that a learned potential relaxed, and DFT didn't."]}, "run_times": {"this_property": ["r²SCAN single point with electric field gradients (18 atoms, 648 k-points): 2.8 min on 16 vCPUs (Intel Xeon).", "r²SCAN single point with electric field gradients on a coarser k-mesh as a check (18 atoms, 288 k-points): 87 s on 4 vCPUs (Intel Xeon).", "r²SCAN single point (18 atoms, 288 k-points): 27 s on 16 vCPUs (AMD EPYC).", "Together these used 58 vCPU-minutes."]}}